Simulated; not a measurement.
{"formula": "Sr3P6O6N8", "space_group": "P-3", "property": "a calculation that gave no result", "of": {"calculation": "the study of a defect in HSE06", "settings": {"put": "Er", "on": "Sr"}}, "method": {"name": "the study of a defect in HSE06, for the crystal as relaxed in r²SCAN", "program": "VASP 6.6.1"}, "notes": ["The remaining notes are on the crystal's structure and ground state.", "The gap in r²SCAN is typically 20 to 30% too narrow, by our tests."], "structure": {"cell": {"a": 7.312, "c": 6.031}, "sites": [["Sr", "1a", 0, 0, 0], ["Sr", "2d", "1/3", "2/3", 0.1158], ["P", "6g", 0.176, 0.3982, 0.6104], ["O", "6g", 0.0739, 0.3641, 0.8387], ["N", "2d", "1/3", "2/3", 0.58], ["N", "6g", 0.0275, 0.3302, 0.3942]], "relaxed_in": "r²SCAN", "starting_structure": "a measured one from the Crystallography Open Database"}, "ground_state": {"method": "r²SCAN", "program": "our DFT code", "energy_above_hull_meV_per_atom": 0, "magnetic_order": "none"}, "notes_on_the_results": {"notes": ["Not enough of the hybrid's runs finished soundly to give an energy."]}, "run_times": {"this_calculation": ["Our DFT code, r²SCAN single point (23 atoms, 4×4×4 k-mesh): 12 s on 4 vCPUs (AMD EPYC).", "Our DFT code, HSE06 single point with band energies (23 atoms, 3×3×3 k-mesh, bands at 2 k-points): 49 s on 16 vCPUs (AMD EPYC).", "Our DFT code, r²SCAN single point with band energies (23 atoms, 80 k-points, bands at 4 k-points): 10 s on 4 vCPUs (AMD EPYC).", "Our DFT code, r²SCAN DFPT Γ-point phonons, permittivity and Born charges with their ground state (23 atoms, 4×4×4 k-mesh, further k-points of its own for the field's response): 53 s on 16 vCPUs (AMD EPYC).", "pydefect, finite-size charge corrections, 22 runs: 2 to 3 s each on 4 vCPUs, summing to 53 s."]}}